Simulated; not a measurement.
{"formula": "Ba3ThSe7", "space_group": "Imm2", "property": "a U for most anions' p and metals' d shells, and the gap", "method": {"name": "ACBN0, starting from the crystal as relaxed in r²SCAN+rVV10", "program": "Octopus 16.4; Quantum ESPRESSO 7.5", "run_in": "PBEsol+U by ACBN0", "as_run": ["Octopus calculated a U, less its J, for each shell below, from its own orbitals and occupations by ACBN0, self-consistently in PBEsol, without spin or spin–orbit coupling and with no atom moved."], "by_quantity": ["band gap: PBEsol with ACBN0's U's"], "in_general": "ACBN0 gives most anions' p shells and most metals' filled or filling d shells a U, from their Hartree–Fock energy, self-consistently in PBEsol without spin–orbit coupling. Its orbitals aren't orthogonalised, which can change gaps by 1 eV. A magnet starts from its ground state's order, and its orbitals' states aren't searched. On 67 crystals, four magnetic, our tests missed measured gaps by 0.5 eV on average, and by up to 2.4. Octopus calculates the U's and the bands, and Quantum ESPRESSO checks the gap with the same U's. Our own scripts read the gaps from them."}, "notes": ["Octopus calculated a U, less its J, for each shell below, from its own orbitals and occupations by ACBN0, self-consistently in PBEsol, without spin or spin–orbit coupling and with no atom moved.", "The band edges were sought on the k-mesh, and at the ground state's own edges and nearest valleys.", "The pseudopotential of Th was made with PBE."], "values": {"band_gap_by_ACBN0_in_eV": 1.54, "mean_U_of_the_most_electronegative_anion's_p_shell_by_ACBN0_in_eV": 4.2}, "structure": {"cell": {"a": 5.825, "b": 12.484, "c": 9.534}, "sites": [["Ba", "2a", 0, 0, 0], ["Ba", "4d", 0, 0.2605, 0.2917], ["Th", "2b", 0, 0.5, 0.9072], ["Se", "2a", 0, 0, 0.3493], ["Se", "4c", 0.2955, 0, 0.699], ["Se", "4d", 0, 0.2664, 0.9479], ["Se", "4d", 0, 0.4046, 0.6113]], "relaxed_in": "r²SCAN+rVV10", "starting_structure": "a calculated one from the Materials Project"}, "notes_on_the_results": {"notes": ["Hubbard U: Se1 4p 4.11, Se2 4p 4.35, Se3 4p 3.76 and Se4 4p 4.43 eV. No other shell gets one. A state counts towards a U by its share on that shell, so the U is smaller, often by half, where the shell's band mixes with another.", "Band gap: those U's give 1.54 eV (Quantum ESPRESSO, which checks it, gives 1.57 eV). It is indirect, and the least direct one is 1.55 eV. In plain PBEsol, on the same structure, the gap is 0.84 eV.", "The norm-conserving pseudopotential of Th is in-house."]}, "run_times": {"this_calculation": ["Octopus, PBEsol ACBN0 self-consistent DFT+U ground state with a second run without U (11 atoms, 16 k-points, 34×50×50 real-space grid): 56 min on 16 vCPUs (Intel Xeon)."]}}